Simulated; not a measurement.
{"formula": "La2Sn3", "space_group": "P4/mbm", "property": "plasma frequency and Fermi velocity", "method": {"name": "r²SCAN", "program": "The DFT code and BoltzTraP2 26.3.1", "known_error": "In our tests on 28 metals, its plasma frequencies missed the measured ones by 13% in the median and were mostly too high, most of all in the magnets Fe and FeSn, at 1.7 and 2.6 times the measured."}, "notes": ["BoltzTraP2 interpolated the bands from 190 irreducible k-points. The sums over the Fermi surface are at 300 K, without spin–orbit coupling. The plasma frequency is Drude's, unscreened. All electrons are taken to have one mean free path λ, which isn't calculated. Correlations that make electrons heavier are left out."], "caution": "The crystal's structure or ground state is in some doubt; see the notes after the results.", "values": {"plasma_frequency_eV": 2.91, "rms_fermi_velocity_1e5_m_per_s": 4.46, "resistivity_times_mean_free_path_1e-16_ohm_m2": 29.0, "lowest_plasma_frequency_eV": 2.57, "highest_plasma_frequency_eV": 3.06, "resistivity_times_mean_free_path_along_best_axis_1e-16_ohm_m2": 28.9, "resistivity_times_mean_free_path_along_worst_axis_1e-16_ohm_m2": 29.3}, "structure": {"cell": {"a": 8.089, "c": 4.709}, "sites": [["La", "4g", 0.1782, 0.6782, 0], ["Sn", "2b", 0, 0, 0.5], ["Sn", "4h", 0.3744, 0.8744, 0.5]], "relaxed_in": "r²SCAN", "starting_structure": "a calculated one from the Alexandria database"}, "ground_state": {"method": "r²SCAN", "program": "dft", "energy_above_hull_meV_per_atom": 45, "magnetic_order": "none"}, "notes_on_the_results": {"notes": ["The plasma frequency is 3.06 eV in the ab plane and 2.57 along c, with a root mean square of 2.91. On their own k-mesh, these sums have 0.50 states per eV and atom at the Fermi level.", "The resistivity times λ is 28.9 × 10⁻¹⁶ Ω m² in the ab plane and 29.3 along c, with a harmonic mean of 29.0.", "The remaining notes are on the crystal's structure and ground state.", "The crystal lies 45 meV per atom above another structure of this formula, one from the Materials Project in space group P-1."]}, "run_times": {"this_property": ["r²SCAN single point with band energies (10 atoms, 160 k-points, bands at 36 k-points): 22 s on 4 vCPUs (Intel Xeon).", "r²SCAN single point with band energies, 4 runs (10 atoms, 160 k-points): from 11 s (bands at 80 k-points) to 24 s (bands at 320 k-points) on 16 vCPUs (AMD EPYC), summing to 69 s.", "BoltzTraP2, band interpolation and Boltzmann transport, 3 runs (10 atoms, 5 bands): from 3 s (190 irreducible k-points) to 4 s (80 irreducible k-points) on 4 vCPUs (Intel Xeon), summing to 11 s.", "Together these used 21 vCPU-minutes."]}}